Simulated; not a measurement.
{"formula": "LaPdSbO6", "space_group": "P312", "property": "lattice thermal conductivity", "of": {"temperature_K": 300}, "method": {"name": "the phonons' Boltzmann equation with three-phonon, four-phonon and isotope scattering, and wave-like tunnelling between branches, on forces from r²SCAN", "program": "The DFT code, phono3py 4.13 and FourPhonon 1.3, with our own scripts for the force constants", "known_error": "In our test of r²SCAN near 300 K on 44 crystals that are bonded in three dimensions, it lay typically 13% above single crystals' measured values and 50% above polycrystals', and one in ten was off by a factor of 2."}, "notes": ["The crystal is taken as perfectly ordered, and any mixing of its elements on one kind of site, as in a solid solution, would usually lower the conductivity, and greatly if their masses differ widely.", "The conductivity is a mean over directions, for the perfect lattice as it is at 0 K, whether or not that survives to this temperature.", "The force constants were fitted to the forces in 158 randomly displaced supercells, with Born charges found by perturbation theory with r²SCAN.", "The strongest bonds set the cubic forces' share, which says little of a loosely held atom.", "The carriers' medians are weighted by the heat that each mode carries, and that of the free path needn't be the product of the other two. These medians follow whichever modes still carry the heat, so more scattering can raise them.", "Branches are counted from the lowest at each wavevector.", "The phonons' mesh has 1,331 wavevectors, and a listed mode's share of the heat is that of all its equivalent wavevectors together. The modes nearest Γ also stand for the longer waves that the mesh misses, so their shares, and those of the lowest frequencies, depend on the mesh.", "Tunnelling between branches is in the conductivity, and is left out of the shares of the heat and of the medians.", "The grains' walls are taken to scatter every phonon. The values by axis within one grain include tunnelling.", "Wavevectors q are in the reciprocal axes of the conventional cell.", "The values leave out spin–orbit coupling.", "The remaining notes are on the crystal's structure and ground state.", "In our tests on compounds of Rh, Ir, Pd, Pt or Au with oxygen or a halogen, the gap in r²SCAN was typically 30 to 50% narrower than HSE06's, which may itself be too wide."], "structure": {"cell": {"a": 5.232, "c": 5.237}, "sites": [["La", "1a", 0, 0, 0], ["Pd", "1d", "1/3", "2/3", 0.5], ["Sb", "1f", "2/3", "1/3", 0.5], ["O", "6l", 0.3673, 0.0014, 0.7107]], "relaxed_in": "r²SCAN", "starting_structure": "a calculated one, made by putting other elements into a structure from the Materials Project or the Crystallography Open Database and relaxing it with the learned potential PET-OMat"}, "values": {"conductivity_W_per_m_K": 9.0, "conductivity_by_axis_W_per_m_K": {"a": 9.9, "b": 9.9, "c": 7.2}, "isotopically_pure_conductivity_W_per_m_K": 9.0, "conductivity_in_100_nm_grains_W_per_m_K": 6.1, "conductivity_by_axis_within_one_100_nm_grain_W_per_m_K": {"a": 6.7, "b": 6.7, "c": 4.9}, "frequency_below_which_heat_is_carried_in_100_nm_grains_cm-1": {"50%": 81, "90%": 254}, "percent_of_heat_by_the_lowest_three_branches_in_100_nm_grains": 68, "lattice_thermal_diffusivity_mm2_per_s": 4.0, "isochoric_heat_capacity_MJ_per_m3_K": 2.26, "heat_carriers": {"median_free_path_nm": 33, "median_speed_km_per_s": 2.6, "median_lifetime_ps": 13, "percent_of_heat_capacity_that_carries_half_the_heat": 2.2}, "frequency_below_which_heat_is_carried_cm-1": {"50%": 71, "90%": 191}, "percent_of_heat_by_frequency_cm-1": {"0 to 50": 27, "50 to 100": 47, "100 to 150": 9, "150 to 200": 8, "200 to 250": 2, "250 to 300": 4, "over 300": 3}, "percent_of_heat_by_branch": {"1": 23, "2": 26, "3": 28, "4": 3, "5": 1, "6": 5, "7 to 27": 14}, "modes_that_carry_the_most_heat": [{"branch": 3, "at": "q = (1/11, 0, 0)", "equivalent_wavevectors": 6, "frequency_cm-1": 42, "speed_km_per_s": 6.2, "lifetime_ps": 54, "percent_of_heat": 6.5}, {"branch": 3, "at": "q = (1/11, 0, 1/11)", "equivalent_wavevectors": 12, "frequency_cm-1": 52, "speed_km_per_s": 5.8, "lifetime_ps": 20, "percent_of_heat": 3.4}, {"branch": 1, "at": "q = (1/11, 0, 1/11)", "equivalent_wavevectors": 12, "frequency_cm-1": 25, "speed_km_per_s": 2.9, "lifetime_ps": 65, "percent_of_heat": 2.9}, {"branch": 3, "at": "q = (0, 0, 1/11)", "equivalent_wavevectors": 2, "frequency_cm-1": 31, "speed_km_per_s": 5.2, "lifetime_ps": 86, "percent_of_heat": 2.2}, {"branch": 2, "at": "q = (1/11, 0, 1/11)", "equivalent_wavevectors": 12, "frequency_cm-1": 26, "speed_km_per_s": 3.3, "lifetime_ps": 36, "percent_of_heat": 2.0}, {"branch": 3, "at": "q = (1/11, 1/11, 0)", "equivalent_wavevectors": 6, "frequency_cm-1": 71, "speed_km_per_s": 5.8, "lifetime_ps": 24, "percent_of_heat": 1.8}, {"branch": 3, "at": "q = (2/11, 0, 1/11)", "equivalent_wavevectors": 12, "frequency_cm-1": 85, "speed_km_per_s": 5.0, "lifetime_ps": 16, "percent_of_heat": 1.5}, {"branch": 2, "at": "q = (1/11, 0, 0)", "equivalent_wavevectors": 6, "frequency_cm-1": 24, "speed_km_per_s": 3.5, "lifetime_ps": 39, "percent_of_heat": 1.5}], "heat_capacity_weighted_anharmonic_linewidth_percent_of_frequency": 0.84, "cubic_forces_at_classical_thermal_displacements_percent_of_harmonic": 14, "four_phonon_percent_of_heat_carrying_phonons_scattering": 4, "tunnelling_percent_of_conductivity": 2}, "ground_state": {"method": "r²SCAN", "program": "dft", "energy_above_hull_meV_per_atom": 0, "magnetic_order": "none"}, "notes_on_the_results": {"notes": ["The conductivity would be 4% higher without four-phonon scattering, and 1% higher in the relaxation-time approximation.", "Our own correction for the longest sound waves, which phono3py's mesh samples poorly, gives 9% of the conductivity.", "By the fitted force constants, the lowest optical mode at Γ is 121 cm⁻¹, moving the atoms mostly perpendicular to c, with 69% of its kinetic energy on La and 11% on O; and the lowest mode of the waves that double the cell, at L, is 43 cm⁻¹, moving the atoms mostly perpendicular to c, with 50% of its kinetic energy on La, 21% on Sb, 17% on O and 13% on Pd. A mode can be low because its atoms are heavy, so these shares needn't show which atom is held most loosely.", "A separate calculation of its harmonic spectrum, by frozen waves, found no imaginary mode at its own wavevectors."]}, "run_times": {"this_property": ["Drawing of randomly displaced supercells: 1 s on 4 vCPUs (Intel Xeon).", "r²SCAN single point, 160 runs: from 10 s (27 atoms, 2×2×2 k-mesh) to 40 s (45 atoms, 9 k-points) on 4 vCPUs (AMD EPYC), summing to 56 min.", "r²SCAN single point, 2 runs (45 atoms, 12 k-points): 13 to 15 s each on 16 vCPUs (AMD EPYC).", "r²SCAN DFPT permittivity and Born charges with their ground state (9 atoms, 5×5×5 k-mesh, further k-points of its own for the field's response): 7 s on 16 vCPUs (AMD EPYC).", "phono3py and FourPhonon, phonon Boltzmann transport with three-phonon scattering and randomly sampled four-phonon processes, after a fit of force constants to given forces (9 atoms, 1,331 three-phonon q-points): 4.0 min on 16 vCPUs (Intel Xeon).", "Together these used 5.0 vCPU-hours."]}}